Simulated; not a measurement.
{"formula": "Ba2AgTaO6", "space_group": "Fm-3m", "property": "phonon spectrum", "method": {"name": "harmonic phonons by finite displacements in r²SCAN", "program": "The DFT code for the forces and phonopy 4.13 for the interpolation, with our own scripts for the force constants and sums", "known_error": "In our tests of r²SCAN on magnetic insulators, mostly with a U, the highest optical frequency at Γ, without any longitudinal shift, was typically 1% from the measured one and at worst 35% (17 crystals), and the entropy, which lacks the spins' part, up to 22% too low (4)."}, "notes": ["The force constants are from frozen waves at 4 distinct wavevectors, on a superlattice that is at least 11 Å across.", "Its magnetic state has less symmetry than its space group, as has any distortion that comes with it, which can split modes, and where it makes two kinds of one named point, the softer is listed.", "The LO–TO splitting is from Born charges and ε∞ found by perturbation theory with PBEsol+U, on the crystal as relaxed in PBEsol+U, with a U of 5 eV on Ag, so the longitudinal modes and the highest frequency are less sure than the rest.", "The sums over the modes are given whether or not the crystal survives to each temperature, and leave out anharmonicity, thermal expansion and the spins' part.", "An instability between the calculated wavevectors could be missed, as could a weak one to a uniform strain.", "The Debye temperature is that of a Debye spectrum with the same mean frequency, and can lie far from the usual one, which rests on the sound waves.", "The dispersion's lines are in the reciprocal axes of the conventional cell, and run from Γ up to the wave that doubles the primitive cell. A point with * is interpolated, which is least sure for the lowest branches, and can make a real mode imaginary. At ζ = 0 the longitudinal modes have their shift for that direction. The moments make some equivalent directions unlike. Each line is only one of those, and its indices don't say which.", "The values leave out spin–orbit coupling.", "The remaining notes are on the crystal's structure and ground state.", "r²SCAN can choose the wrong magnetic order, or give one to a crystal that really has none."], "caution": "The crystal's structure or ground state is in some doubt; see the notes after the results.", "structure": {"cell": {"a": 8.287}, "sites": [["Ag", "4a", 0, 0, 0], ["Ba", "8c", 0.25, 0.25, 0.25], ["Ta", "4b", 0.5, 0.5, 0.5], ["O", "24e", 0.2615, 0, 0]], "relaxed_in": "r²SCAN", "starting_structure": "a calculated one from the Alexandria database"}, "values": {"has_imaginary_modes": false, "highest_frequency_cm-1": 777, "optical_frequencies_at_gamma_cm-1": [57, 57, 57, 108, 108, 108, 113, 113, 114, 224, 224, 224, 236, 236, 237, 244, 247, 247, 360, 360, 360, 522, 522, 522, 561, 561, 772], "frequencies_at_zone_boundary_cm-1": {"L": [74, 74, 88, 92, 92, 102, 130, 130, 143, 146, 146, 158, 193, 201, 211, 211, 245, 246, 281, 281, 343, 344, 351, 386, 489, 489, 507, 586, 586, 777], "X": [83, 85, 85, 86, 86, 93, 114, 114, 132, 138, 193, 194, 194, 203, 203, 255, 257, 260, 284, 285, 323, 323, 367, 400, 502, 511, 511, 562, 665, 747]}, "dispersion_cm-1": {"(ζ, 0, 0)": {"ζ = 0": [0, 0, 0, 57, 57, 57, 108, 108, 108, 113, 113, 118, 224, 224, 224, 236, 236, 237, 245, 247, 277, 360, 360, 360, 522, 522, 551, 561, 561, 772], "ζ = 1/2*": [59, 62, 77, 93, 97, 97, 100, 111, 111, 138, 138, 146, 188, 220, 220, 245, 246, 248, 255, 257, 326, 349, 349, 381, 503, 513, 513, 558, 620, 767], "ζ = 1": [83, 85, 85, 86, 86, 93, 114, 114, 132, 138, 193, 194, 194, 203, 203, 255, 257, 260, 284, 285, 323, 323, 367, 400, 502, 511, 511, 562, 665, 747]}, "(ζ, ζ, 0)": {"ζ = 0": [0, 0, 0, 57, 57, 57, 108, 108, 108, 113, 113, 118, 224, 224, 224, 236, 236, 237, 246, 247, 277, 360, 360, 360, 522, 522, 551, 561, 561, 772], "ζ = 1/2*": [70, 75, 86, 94, 97, 110, 118, 133, 136, 145, 145, 148, 191, 197, 223, 228, 246, 269, 270, 271, 320, 344, 366, 383, 493, 497, 504, 589, 602, 769], "ζ = 1": [83, 85, 85, 86, 86, 93, 114, 114, 132, 138, 193, 194, 194, 203, 203, 255, 257, 260, 284, 285, 323, 323, 367, 400, 502, 511, 511, 562, 665, 747]}, "(ζ, ζ, ζ)": {"ζ = 0": [0, 0, 0, 57, 57, 57, 108, 108, 108, 113, 114, 118, 224, 224, 224, 236, 236, 237, 244, 247, 278, 360, 360, 360, 522, 522, 552, 561, 561, 772], "ζ = 1/4*": [47, 48, 87, 96, 100, 101, 101, 111, 112, 121, 121, 123, 215, 216, 216, 223, 244, 245, 259, 261, 315, 353, 354, 374, 502, 502, 529, 576, 576, 775], "ζ = 1/2": [74, 74, 88, 92, 92, 102, 130, 130, 143, 146, 146, 158, 193, 201, 211, 211, 245, 246, 281, 281, 343, 344, 351, 386, 489, 489, 507, 586, 586, 777]}}, "density_of_states": {"bin_width_cm-1": 40, "percent_of_modes": [0, 5, 19, 13, 7, 8, 13, 3, 6, 5, 0, 0, 10, 0, 4, 2, 1, 0, 1, 2]}, "mean_frequency_cm-1": 271, "mean_frequency_by_element_cm-1": {"Ag": 189, "Ba": 100, "Ta": 172, "O": 357}, "debye_temperature_of_the_mean_frequency_K": 519, "widest_gap_cm-1": 89, "branch_groups": [{"branches": 24, "range_cm-1": [0, 400], "kinetic_energy_percent": {"O": 50, "Ba": 25, "Ag": 12, "Ta": 12}}, {"branches": 3, "range_cm-1": [489, 552], "kinetic_energy_percent": {"O": 98}}, {"branches": 2, "range_cm-1": [558, 665], "kinetic_energy_percent": {"O": 99}}, {"branches": 1, "range_cm-1": [747, 777], "kinetic_energy_percent": {"O": 99}}], "zero_point_energy_meV_per_atom": 50.3, "vibrational_free_energy_meV_per_atom": {"50 K": 50, "100 K": 47, "200 K": 34, "298 K": 11, "600 K": -98, "1000 K": -300}, "vibrational_entropy_J_per_K_mol_atoms": {"50 K": 2.3, "100 K": 7.9, "200 K": 18.3, "298 K": 26.1, "600 K": 41.9, "1000 K": 54.3}, "isochoric_heat_capacity_J_per_K_mol_atoms": {"50 K": 5.1, "100 K": 11.5, "200 K": 18.1, "298 K": 21.0, "600 K": 23.8, "1000 K": 24.5}, "isochoric_specific_heat_at_298_K_J_per_g_K": 0.319, "mean_on_site_force_constant_N_per_m": {"Ag": 255, "Ba": 90, "Ta": 401, "O": 151}, "rms_displacement_along_one_axis_at_298_K_Å": {"Ag": 0.056, "Ba": 0.082, "Ta": 0.057, "O": 0.1}, "rms_displacement_along_one_axis_at_0_K_Å": {"Ag": 0.031, "Ba": 0.036, "Ta": 0.027, "O": 0.063}}, "ground_state": {"method": "r²SCAN", "program": "dft", "energy_above_hull_meV_per_atom": 59, "magnetic_order": "antiferromagnetic"}, "notes_on_the_results": {"notes": ["The optical frequencies at Γ are without the shift of the longitudinal modes, which takes none above the highest.", "The zone's boundary is listed only where a wave doubles the cell. The softest mode there has 66% of its kinetic energy on Ba and 26% on Ta, and moves the atoms mostly across the wavevector. Ba moves furthest.", "The forces are those of its calculated antiferromagnetic order at 0 K.", "The remaining notes are on the crystal's structure and ground state.", "Without a U, the gap in r²SCAN of a compound with moments on an open d shell can be several times too narrow."]}, "run_times": {"this_property": ["r²SCAN single point, 35 runs (spin-polarised): from 23 s (20 atoms, 256 k-points) to 3.5 min (40 atoms, 128 k-points) on 16 vCPUs (AMD EPYC), summing to 74 min.", "PBEsol+U single point, 9 runs (20 atoms, spin-polarised): from 9 s (25 k-points, light settings) to 28 s (196 k-points) on 4 vCPUs (AMD EPYC), summing to 2.8 min.", "PBEsol+U single point (20 atoms, 200 k-points, spin-polarised): 10 s on 16 vCPUs (AMD EPYC).", "PBEsol+U search for the lowest filling of the orbitals, 2 runs (20 atoms, 16 k-points, spin-polarised, light settings): 6 to 28 s each on 4 vCPUs (AMD EPYC).", "PBEsol+U relaxation (20 atoms, 64 k-points, spin-polarised, 5 steps): 11 s on 16 vCPUs (AMD EPYC).", "PBEsol+U single point with band energies, 4 runs (20 atoms, 196 k-points, spin-polarised): from 11 s (bands at 19 k-points) to 20 s (bands at 74 k-points) on 16 vCPUs (AMD EPYC), summing to 70 s.", "PBEsol+U DFPT permittivity and Born charges with their ground state, 2 runs (20 atoms, spin-polarised): 4.1 min (196 k-points, 256-point k-mesh for the field's response in a reduced basis) and 12 min (500 k-points, 2,048-point k-mesh for the field's response in a reduced basis) on 32 vCPUs.", "phonopy, phonon spectrum and thermal properties from given force constants (10 atoms): 2 s on 4 vCPUs (AMD EPYC).", "phonopy, phonon density of states from given force constants (10 atoms): 2 s on 4 vCPUs (AMD EPYC).", "phonopy, phonon dispersion from given force constants (10 atoms): 1 s on 4 vCPUs (AMD EPYC).", "Together these used 29 vCPU-hours."]}}